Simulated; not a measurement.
{"material": "Al₃Sc(111) on HfC(110) (rock salt structure)", "family": "metal films on conducting carbides and nitrides", "design": {"metal": "Al3Sc(111)", "substrate": "HfC(110)"}, "interface": "Al₃Sc(111) on HfC(110) (rock salt structure)", "metal_structure": "L1₂", "model": "A clean film on a clean face, at 0 K. It is strained to a common cell with at least six of its atoms to a layer, and never to a smaller one or a multiple of that, even where the two lattices match, so it usually meets the face at many different sites. The work of adhesion is the work to part them, or twice the metal's surface energy if that is less. The contact angle follows from it by the Young–Dupré equation.", "method": "r²SCAN+rVV10 with PAW at 450 eV, in the DFT code. The learned potential PET-MAD searched for the face's reconstruction and the film's placing, and DFT relaxed the lowest that it found, with the ceramic's lower half held and the film's outer layers rigid. There is no dipole correction. The ceramic's surface energy is that of the lowest reconstruction that PET-MAD found in short searches of the face's smallest cell and of larger ones, by r²SCAN+rVV10, with its own PAW datasets and a smooth cutoff centred on 390 eV. It was relaxed on the slab's top, and the underside's share was taken off, so that the value is for a slab with it on both faces. A longer search might lower it. The metal's surface energy is for the film's own strain, by r²SCAN+rVV10, with its own PAW datasets and a smooth cutoff centred on 330 eV. The crystal was strained in the plane as the film is, and its planes' spacing was relaxed. A slab of eight such planes, with one cell in the plane and so no room to reconstruct, was relaxed along its normal, and counted from that crystal. Left free, its planes had moved sideways by under 0.5 Å. With no strain that method gives 1.50 J/m², against 1.50 at 450 eV in the DFT code. Each material's crystal, the ceramic's surface energy and an insulator's band edges were calculated once beforehand, and aren't among this design's timed runs. The crystals and edges are from the DFT code.", "check_against_measurements": {"summary": "The work of adhesion was compared with published wetting, mostly read at second hand (Samsonov 1980, Xiao 1996, Nicholas 1998, Frage 2002, and others). Nearly all is of liquid drops, whose works were divided by 0.78, the median ratio of the liquids' measured tensions to the calculated surface energies. Only six pairs on these crystals were scored, too few for a verdict. Changes between Ag, Cu, Co and Ni on TiN were 0.89 J/m² off, against 1.68 for predicting none. The one change of substrate was 2.7 J/m² off, against a single doubtful angle for Co on ZrN, so the least change is supported only for a change of metal. On TiN and TiC, Ag, Cu, Co and Sn came out 0.5 to 1.2 J/m² too high. Pairs that reacted in the laboratory or were disputed were left out, though some are allowed here, such as Co on TiC. The angle was not scored, and the height is unchecked. Those six are all on the rock salt structure. Two that were found later, Cu on Mo₂C and Ag on Ti₂SnC, were missed by 0.1 and 0.2 J/m². The second was calculated to wet fully, so its value is just twice silver's surface energy. The other structures are unchecked, as are films of Sb, Bi and compounds.", "properties": {"work of adhesion": {"bar": "missed, with an error in a change of 1.30 J/m² where at most 0.45 was allowed, on 4 independent changes where 8 were needed", "least_change_taken_as_resolved": "1.5 J/m²"}}}, "warnings": ["The film is perfectly ordered, and none of its elements is let gather at a face. Its contact angle is only formal."], "caution": "Some of these results are doubtful; see the notes after them.", "work_of_adhesion_J_per_m2": null, "work_to_part_J_per_m2": null, "work_to_part_before_sides_relax_J_per_m2": null, "work_to_part_by_PET_MAD_J_per_m2": null, "given_back_as_sides_relax_J_per_m2": null, "contact_angle_degrees": null, "metal_surface_energy_J_per_m2": 1.48, "ceramic_surface_energy_mean_of_both_faces_J_per_m2": 3.9, "first_layer_above_highest_ceramic_atom_angstrom": 2.08, "first_layer_to_nearest_ceramic_atom": {"Al–C": {"least_angstrom": 1.92, "mean_angstrom": 3.0, "film_atoms": 12, "film_atoms_near_the_least": 4, "near_means_within_angstrom": 0.35}, "Al–Hf": {"least_angstrom": 2.79, "mean_angstrom": 2.89, "film_atoms": 12, "film_atoms_near_the_least": 12, "near_means_within_angstrom": 0.35}, "Sc–C": {"least_angstrom": 2.25, "mean_angstrom": 2.28, "film_atoms": 4, "film_atoms_near_the_least": 4, "near_means_within_angstrom": 0.35}, "Sc–Hf": {"least_angstrom": 3.23, "mean_angstrom": 3.26, "film_atoms": 4, "film_atoms_near_the_least": 4, "near_means_within_angstrom": 0.35}}, "in_the_top_angstrom_of_a_cell_of_the_bare_face": "1 C and 1 Hf, for the reconstruction under the film", "area_angstrom2": 106.1, "film_principal_strains": [0.0135, -0.0919], "angle_as_laid_between_film_shortest_in_plane_bond_and_face_shortest_repeat_degrees": 0.0, "k_mesh": [5, 2, 1], "crystals": ["Al₃Sc is indexed in Pm-3m, with a = 4.079 Å, as DFT relaxed it. It started from the Materials Project's entry mp-2121, which PET-MAD relaxed first."], "structure_relaxed_by_PET_MAD": {"cell_angstrom": [[3.274, 4.63, 0.0], [-16.37, 9.26, 0.0], [0.0, 0.0, 27.091]], "elements": ["C", "C", "C", "C", "C", "C", "C", "Hf", "Hf", "Hf", "Hf", "Hf", "Hf", "Hf", "C", "C", "C", "C", "C", "C", "C", "Hf", "Hf", "Hf", "Hf", "Hf", "Hf", "Hf", "C", "C", "C", "C", "C", "C", "C", "Hf", "Hf", "Hf", "Hf", "Hf", "Hf", "Hf", "C", "C", "C", "C", "C", "C", "C", "Hf", "Hf", "Hf", "Hf", "Hf", "Hf", "Hf", "C", "C", "C", "C", "C", "C", "C", "Hf", "Hf", "Hf", "Hf", "Hf", "Hf", "Hf", "Al", "Al", "Al", "Al", "Al", "Al", "Al", "Al", "Al", "Al", "Al", "Al", "Sc", "Sc", "Sc", "Sc", "Al", "Al", "Al", "Al", "Al", "Al", "Al", "Al", "Al", "Al", "Al", "Al", "Sc", "Sc", "Sc", "Sc", "Al", "Al", "Al", "Al", "Al", "Al", "Al", "Al", "Al", "Al", "Al", "Al", "Sc", "Sc", "Sc", "Sc", "Al", "Al", "Al", "Al", "Al", "Al", "Al", "Al", "Al", "Al", "Al", "Al", "Sc", "Sc", "Sc", "Sc"], "positions_angstrom": [[-13.096, 11.575, 5.5], [-9.822, 11.575, 5.5], [-6.548, 6.945, 5.5], [-9.822, 6.945, 5.5], [-3.274, 6.945, 5.5], [0.0, 2.315, 5.5], [-3.274, 2.315, 5.5], [-13.097, 9.261, 5.58], [-9.822, 9.261, 5.58], [-6.548, 4.631, 5.58], [-6.548, 9.261, 5.58], [-3.274, 4.631, 5.58], [-0.0, 0.001, 5.58], [-0.0, 4.631, 5.58], [-11.46, 9.261, 7.022], [-8.186, 9.261, 7.022], [-4.912, 4.631, 7.022], [-8.186, 4.631, 7.022], [-1.638, 4.631, 7.022], [-14.734, 9.261, 7.022], [1.637, 4.631, 7.022], [-11.459, 11.576, 7.056], [-11.459, 6.946, 7.056], [-4.911, 6.946, 7.056], [-8.185, 6.946, 7.056], [-1.637, 6.946, 7.056], [1.637, 2.316, 7.056], [-1.637, 2.316, 7.056], [-13.096, 11.576, 8.716], [-9.822, 11.576, 8.716], [-6.548, 6.945, 8.716], [-9.822, 6.945, 8.716], [-3.274, 6.945, 8.716], [0.0, 2.315, 8.716], [-3.274, 2.315, 8.716], [-13.096, 9.26, 8.716], [-9.822, 9.26, 8.716], [-6.548, 4.63, 8.716], [-6.548, 9.26, 8.716], [-3.274, 4.63, 8.716], [0.0, 0.0, 8.716], [0.0, 4.63, 8.716], [-11.451, 9.258, 10.373], [-8.193, 9.252, 10.362], [-4.919, 4.634, 10.372], [-8.191, 4.627, 10.363], [-1.646, 4.623, 10.4], [-14.721, 9.273, 10.406], [1.643, 4.632, 10.436], [-11.45, 11.586, 10.299], [-11.453, 6.941, 10.336], [-4.921, 6.947, 10.339], [-8.19, 6.942, 10.302], [-1.642, 6.94, 10.301], [1.662, 2.326, 10.42], [-1.658, 2.314, 10.421], [-12.994, 11.578, 12.034], [-9.708, 11.544, 11.988], [-6.564, 6.957, 11.993], [-9.826, 6.916, 11.965], [-3.378, 6.963, 11.995], [-0.001, 2.31, 12.004], [-3.366, 2.342, 12.026], [-13.06, 9.292, 11.914], [-9.822, 9.227, 11.872], [-6.558, 4.652, 11.862], [-6.559, 9.252, 11.848], [-3.304, 4.625, 11.897], [0.03, 0.034, 11.947], [-0.02, 4.614, 11.952], [-1.237, 4.805, 14.515], [-14.847, 9.153, 14.528], [-9.189, 9.034, 14.657], [-7.036, 4.884, 14.621], [1.573, 4.685, 14.458], [-11.957, 9.388, 14.525], [-6.431, 9.394, 14.638], [-4.388, 4.588, 14.534], [0.042, 2.352, 13.998], [-11.238, 11.545, 13.15], [-8.212, 6.93, 13.232], [-1.845, 7.005, 13.175], [-2.719, 2.475, 14.257], [-13.568, 11.623, 14.302], [-11.369, 6.878, 13.61], [-5.015, 7.061, 13.626], [-4.278, 3.272, 16.832], [1.486, 3.285, 16.79], [-12.39, 7.941, 16.737], [-6.7, 7.947, 16.821], [-1.397, 3.294, 16.799], [-12.072, 12.539, 16.868], [-9.657, 7.917, 16.965], [-3.899, 7.932, 16.772], [0.248, 5.607, 16.787], [-13.616, 10.233, 16.826], [-7.911, 10.276, 16.724], [-5.497, 5.654, 16.74], [-2.658, 5.607, 16.842], [-0.133, 0.989, 16.764], [-10.736, 10.296, 16.885], [-8.346, 5.672, 16.953], [-1.537, 1.748, 19.236], [-12.178, 11.008, 19.236], [-9.722, 6.378, 19.236], [-3.992, 6.378, 19.236], [-1.128, 6.378, 19.236], [-15.042, 11.008, 19.236], [-9.313, 11.008, 19.236], [-6.857, 6.378, 19.236], [-2.765, 4.063, 19.236], [-13.406, 13.323, 19.236], [-10.95, 8.693, 19.236], [-5.22, 8.693, 19.236], [0.1, 4.063, 19.236], [-13.815, 8.693, 19.236], [-8.085, 8.693, 19.236], [-5.63, 4.063, 19.236], [-1.264, 4.835, 21.592], [-15.179, 9.465, 21.592], [-9.449, 9.465, 21.592], [-6.994, 4.835, 21.592], [1.601, 4.835, 21.592], [-12.314, 9.465, 21.592], [-6.584, 9.465, 21.592], [-4.129, 4.835, 21.592], [-0.036, 2.52, 21.592], [-10.677, 11.78, 21.592], [-8.222, 7.15, 21.592], [-2.492, 7.15, 21.592], [-2.901, 2.52, 21.592], [-13.542, 11.78, 21.592], [-11.086, 7.15, 21.592], [-5.357, 7.15, 21.592]]}, "structure_relaxed_by_DFT": {"cell_angstrom": [[3.274, 4.63, 0.0], [-16.37, 9.26, 0.0], [0.0, 0.0, 27.091]], "elements": ["C", "C", "C", "C", "C", "C", "C", "Hf", "Hf", "Hf", "Hf", "Hf", "Hf", "Hf", "C", "C", "C", "C", "C", "C", "C", "Hf", "Hf", "Hf", "Hf", "Hf", "Hf", "Hf", "C", "C", "C", "C", "C", "C", "C", "Hf", "Hf", "Hf", "Hf", "Hf", "Hf", "Hf", "C", "C", "C", "C", "C", "C", "C", "Hf", "Hf", "Hf", "Hf", "Hf", "Hf", "Hf", "C", "C", "C", "C", "C", "C", "C", "Hf", "Hf", "Hf", "Hf", "Hf", "Hf", "Hf", "Al", "Al", "Al", "Al", "Al", "Al", "Al", "Al", "Al", "Al", "Al", "Al", "Sc", "Sc", "Sc", "Sc", "Al", "Al", "Al", "Al", "Al", "Al", "Al", "Al", "Al", "Al", "Al", "Al", "Sc", "Sc", "Sc", "Sc", "Al", "Al", "Al", "Al", "Al", "Al", "Al", "Al", "Al", "Al", "Al", "Al", "Sc", "Sc", "Sc", "Sc", "Al", "Al", "Al", "Al", "Al", "Al", "Al", "Al", "Al", "Al", "Al", "Al", "Sc", "Sc", "Sc", "Sc"], "positions_angstrom": [[-13.096, 11.575, 5.5], [-9.822, 11.575, 5.5], [-6.548, 6.945, 5.5], [-9.822, 6.945, 5.5], [-3.274, 6.945, 5.5], [0.0, 2.315, 5.5], [-3.274, 2.315, 5.5], [-13.097, 9.261, 5.58], [-9.822, 9.261, 5.58], [-6.548, 4.631, 5.58], [-6.548, 9.261, 5.58], [-3.274, 4.631, 5.58], [-0.0, 0.001, 5.58], [-0.0, 4.631, 5.58], [-11.46, 9.261, 7.022], [-8.186, 9.261, 7.022], [-4.912, 4.631, 7.022], [-8.186, 4.631, 7.022], [-1.638, 4.631, 7.022], [-14.734, 9.261, 7.022], [1.637, 4.631, 7.022], [-11.459, 11.576, 7.056], [-11.459, 6.946, 7.056], [-4.911, 6.946, 7.056], [-8.185, 6.946, 7.056], [-1.637, 6.946, 7.056], [1.637, 2.316, 7.056], [-1.637, 2.316, 7.056], [-13.096, 11.576, 8.716], [-9.822, 11.576, 8.716], [-6.548, 6.945, 8.716], [-9.822, 6.945, 8.716], [-3.274, 6.945, 8.716], [0.0, 2.315, 8.716], [-3.274, 2.315, 8.716], [-13.096, 9.26, 8.716], [-9.822, 9.26, 8.716], [-6.548, 4.63, 8.716], [-6.548, 9.26, 8.716], [-3.274, 4.63, 8.716], [0.0, 0.0, 8.716], [0.0, 4.63, 8.716], [-11.456, 9.259, 10.366], [-8.2, 9.245, 10.355], [-4.915, 4.629, 10.362], [-8.186, 4.63, 10.357], [-1.643, 4.624, 10.393], [-14.723, 9.266, 10.401], [1.643, 4.63, 10.433], [-11.453, 11.581, 10.289], [-11.457, 6.939, 10.327], [-4.92, 6.945, 10.326], [-8.191, 6.935, 10.29], [-1.64, 6.935, 10.286], [1.656, 2.328, 10.387], [-1.654, 2.307, 10.389], [-13.008, 11.571, 12.021], [-9.722, 11.54, 11.987], [-6.57, 6.96, 12.007], [-9.831, 6.899, 11.983], [-3.376, 6.958, 11.991], [0.004, 2.308, 11.987], [-3.354, 2.342, 12.008], [-13.07, 9.281, 11.9], [-9.826, 9.225, 11.864], [-6.552, 4.638, 11.854], [-6.564, 9.246, 11.845], [-3.301, 4.62, 11.884], [0.032, 0.029, 11.943], [-0.02, 4.608, 11.936], [-1.249, 4.804, 14.503], [-14.838, 9.144, 14.52], [-9.18, 9.021, 14.644], [-7.062, 4.892, 14.601], [1.57, 4.687, 14.467], [-11.979, 9.393, 14.531], [-6.435, 9.388, 14.633], [-4.426, 4.552, 14.524], [0.02, 2.354, 13.987], [-11.259, 11.549, 13.137], [-8.217, 6.921, 13.224], [-1.83, 6.973, 13.144], [-2.73, 2.471, 14.232], [-13.599, 11.612, 14.256], [-11.388, 6.878, 13.609], [-5.008, 7.048, 13.621], [-4.268, 3.283, 16.838], [1.494, 3.3, 16.783], [-12.37, 7.967, 16.767], [-6.688, 7.976, 16.84], [-1.397, 3.313, 16.797], [-12.054, 12.564, 16.868], [-9.624, 7.966, 16.969], [-3.893, 7.963, 16.781], [0.236, 5.614, 16.772], [-13.608, 10.249, 16.804], [-7.906, 10.301, 16.731], [-5.504, 5.668, 16.732], [-2.673, 5.623, 16.792], [-0.126, 1.0, 16.701], [-10.721, 10.326, 16.836], [-8.345, 5.71, 16.905], [-1.522, 1.768, 19.215], [-12.162, 11.029, 19.215], [-9.707, 6.399, 19.215], [-3.977, 6.399, 19.215], [-1.112, 6.399, 19.215], [-15.027, 11.029, 19.215], [-9.298, 11.029, 19.215], [-6.842, 6.399, 19.215], [-2.749, 4.084, 19.215], [-13.39, 13.344, 19.215], [-10.934, 8.714, 19.215], [-5.205, 8.714, 19.215], [0.116, 4.084, 19.215], [-13.799, 8.714, 19.215], [-8.07, 8.714, 19.215], [-5.614, 4.084, 19.215], [-1.249, 4.855, 21.57], [-15.164, 9.485, 21.57], [-9.434, 9.485, 21.57], [-6.978, 4.855, 21.57], [1.616, 4.855, 21.57], [-12.299, 9.485, 21.57], [-6.569, 9.485, 21.57], [-4.114, 4.855, 21.57], [-0.021, 2.54, 21.57], [-10.662, 11.8, 21.57], [-8.206, 7.17, 21.57], [-2.476, 7.17, 21.57], [-2.886, 2.54, 21.57], [-13.526, 11.801, 21.57], [-11.071, 7.17, 21.57], [-5.341, 7.17, 21.57]]}, "notes_on_the_results": {"warnings": ["The first layer has been pulled out of shape. For 3 of its 12 Al, the nearest atom of the film's other layers is 3.88 to 3.93 Å away, against 2.82 Å as it was laid. Parting the film just behind that layer wasn't calculated.", "The film wasn't laid on the reconstruction whose surface energy is given, but on a costlier one. On the lower one its height, its structure and any barrier could differ a good deal.", "To fit the cell, the film's area is reduced by over 5%, and it's strained by over 7% in one direction, far more than a thick film would hold. The metal's surface energy is that strained film's. The comparison with measurements used unstrained ones, so it doesn't test this one.", "In every placing that PET-MAD tried, some atom left its layer, so this interface is not abrupt."], "why_null": "Values of work_of_adhesion_J_per_m2, work_to_part_J_per_m2, work_to_part_before_sides_relax_J_per_m2, work_to_part_by_PET_MAD_J_per_m2, given_back_as_sides_relax_J_per_m2 and contact_angle_degrees that aren't known to be sound are left out."}, "run_times": ["search of a film's placings with PET-MAD (134 atoms): 112 s on 16 vCPUs (Intel Xeon).", "r²SCAN+rVV10 relaxation of a slab, 6 runs (64 to 134 atoms): 60 to 596 s each on 16 vCPUs (AMD EPYC, Intel Xeon).", "r²SCAN+rVV10 relaxation of a metal's crystal and slab, 4 runs (32 atoms): 33 to 102 s each on 16 vCPUs (AMD EPYC, Intel Xeon)."]}